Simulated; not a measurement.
{"formula": "Zr6RhCu5", "space_group": "Cmmm", "property": "relaxed structure and formation energy", "method": {"name": "r²SCAN", "program": "dft", "known_error": "On alloys and other crystals with few anions or none in our tests, it missed measured formation enthalpies by 0.05 eV per atom and volumes by 1.5% on average. Its competing phases and elements may have used any of our builds. Put on one zero, their energies agreed within 0.13 meV per atom in nine of ten, but about one magnetic run in fifty ended in another state."}, "notes": ["A learned potential took the relaxation's first steps, and DFT finished it. No distortion of lower symmetry was looked for, except any that an order of spins or orbitals brings, so the crystal may be unstable against one.", "The hull is built from a list of measured and predicted phases of these elements, in the same method. Most of those were relaxed by a learned potential and then loosely by DFT, which in a few left the potential's cell as it was.", "In our tests the cohesive energies of 22 transition metals missed by 0.4 eV per atom on average, and a compound carries its elements' errors in proportion.", "The states at the Fermi level are averaged over about 0.1 eV.", "A label such as Zr1 counts that element's sites, in the structure's order.", "The formation energy is relative to ω-Zr (lower in r²SCAN than its usual form), fcc Rh and fcc Cu.", "Our list of phases has no other structure of this formula, so none was compared."], "caution": "Some of these results are doubtful; see the notes after them.", "values": {"formation_energy_eV_per_atom": -0.231, "energy_above_hull_meV_per_atom": 57, "cohesive_energy_eV_per_atom": 5.15, "band_gap_eV": 0.0, "states_at_fermi_level_per_eV_per_atom": 0.76, "unenhanced_sommerfeld_coefficient_mJ_per_K2_per_mol_of_atoms": 1.78, "density_g_per_cm3": 7.72, "volume_Å3_per_atom": 17.36, "magnetic_order": "ferromagnetic", "kind_of_order_is_decided_in_this_method": false, "net_moment_μB_per_formula_unit": 2.6, "dimensions_of_bonding": 3, "is_polar": false, "nearest_neighbours_Å": {"Zr–Cu": 2.8, "Zr–Rh": 2.82}, "neighbours": {"Zr1": "6 Cu (2 at 2.80, 2 at 2.82 and 2 at 2.86 Å), 2 Rh at 2.82 Å and 6 Zr (4 at 3.26 and 2 at 3.29 Å)", "Zr2": "7 Cu at 2.80 to 2.85 Å, 1 Rh at 2.84 Å and 6 Zr at 3.24 to 3.31 Å", "Rh": "8 Zr (4 at 2.82 and 4 at 2.84 Å) and 6 Cu (4 at 3.27 and 2 at 3.29 Å)", "Cu1": "8 Zr (4 at 2.82 and 4 at 2.83 Å), 4 Cu at 3.22 Å and 2 Rh at 3.29 Å", "Cu2": "8 Zr (2 at 2.80, 4 at 2.83 and 2 at 2.86 Å), 4 Cu (2 at 3.20 and 2 at 3.29 Å) and 2 Rh at 3.27 Å", "Cu3": "8 Zr (2 at 2.80, 4 at 2.82 and 2 at 2.85 Å) and 6 Cu (2 at 3.22, 2 at 3.29 and 2 at 3.31 Å)"}, "lowest_mixture_of_other_formulas": [{"formula": "Zr7Cu10", "space_group": "Cmce", "share_of_atoms": 0.567, "formation_energy_eV_per_atom": -0.183, "structure_is_from": "the Materials Project"}, {"formula": "Zr4RhCu", "space_group": "P4/nbm", "share_of_atoms": 0.3, "formation_energy_eV_per_atom": -0.377, "structure_is_from": "our own calculations"}, {"formula": "Zr2RhCu", "space_group": "P2_1/m", "share_of_atoms": 0.133, "formation_energy_eV_per_atom": -0.532, "structure_is_from": "Alexandria"}], "energy_above_that_mixture_meV_per_atom": 57}, "structure": {"cell": {"a": 4.59, "b": 13.813, "c": 6.572}, "sites": [["Zr", "4k", 0, 0, 0.25], ["Zr", "8n", 0, 0.3327, 0.2515], ["Rh", "2b", 0.5, 0, 0], ["Cu", "2c", 0.5, 0, 0.5], ["Cu", "4i", 0, 0.1691, 0], ["Cu", "4j", 0, 0.1638, 0.5]], "relaxed_in": "r²SCAN", "before_relaxation": {"source": "a calculated one from the Alexandria database", "space_group": "Cmmm", "cell": {"a": 4.634, "b": 13.911, "c": 6.58}, "sites": [["Zr", "4k", 0, 0, 0.25], ["Zr", "8n", 0, 0.3344, 0.2512], ["Rh", "2b", 0.5, 0, 0], ["Cu", "2c", 0.5, 0, 0.5], ["Cu", "4i", 0, 0.1734, 0], ["Cu", "4j", 0, 0.1658, 0.5]]}}, "notes_on_the_results": {"notes": ["The magnetic order is undecided, since the lowest states are too close to rank with confidence. DFT often gives a metal weak moments that the real one lacks, so this one's may not be real."]}, "run_times": {"relaxation_and_ground_state": ["The learned potential PET-MAD, first guess at the structure, which DFT may not use (12 atoms): 16 s on 4 vCPUs (AMD EPYC).", "r²SCAN single point, 14 runs (12 atoms): from 18 s (160 k-points, light settings) to 80 s (160 k-points, spin-polarised, light settings) on 4 vCPUs (Intel Xeon), summing to 10 min.", "r²SCAN single point, 30 runs: from 9 s (12 atoms, 160 k-points, spin-polarised, light settings) to 93 s (24 atoms, 240 k-points, spin-polarised) on 16 vCPUs, summing to 19 min.", "r²SCAN relaxation, 5 runs: from 11 s (12 atoms, 200 k-points, 7 steps) to 3.0 min (24 atoms, 100 k-points, spin-polarised, 7 steps) on 16 vCPUs, summing to 6.6 min.", "r²SCAN single point with band energies (12 atoms, 480 k-points, bands at 188 k-points, spin-polarised): 69 s on 16 vCPUs (Intel Xeon).", "Together these used 7.9 vCPU-hours."]}}